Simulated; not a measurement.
{"material": "amorphous Si₈₅C₁₅ at 2.364 g/cm³", "family": "covalent amorphous films", "design": {"base": "Si", "second": "C", "second_percent": 15, "third": null, "third_percent": 0, "fourth": null, "fourth_percent": 0, "packing": 99}, "nominal_atomic_percent": {"C": 15.0, "Si": 85.0}, "method": "One cell of this glass, which learned potentials quenched from the melt and DFT then relaxed. One cell's values scatter about the glass's. Springs hindered gas molecules from forming while it was hot, and where there is Si they also hinder any O from bonding to C or H. The density is an input. So fast a quench leaves far more dangling bonds than a real film has, and the composition may really crystallise or unmix. VASP then calculated the cells in r²SCAN+rVV10 at one k-point, without spin. A learned potential proposes how the ions follow a strain or a field, and directions in which it slides are pinned. That can leave one cell's modulus a fifth too high. The moduli are Voigt's averages, an upper bound. Neighbours are counted within 0.4 Å of the sum of their covalent radii but not across four-membered rings, and their means are over the atoms other than hydrogen. The mean bond length averages each kind of bond's median, and leaves out bonds to hydrogen. The formation energy is from the elements' crystals and molecules, with no correction. The electrons' responses are plain r²SCAN's. The spectrum is of independent electrons on a finer mesh, with the empty bands raised by HSE06's shift. The index is at 633 nm, from ε∞ in a finite field, with that spectrum's dispersion.", "check_against_measurements": {"summary": "Against measurements on deposited films, at their measured densities, this method's mean error, and its root-mean-square error in a change, were: Young's modulus 15% high and 31% (9 cases, and 4 with no value); index 31% high and 76% (10 cases, and 7 with no value); dielectric constant κ 4% low and 23% (13 cases, and 1 with no value). Over amorphous materials of all sorts, they were 1% high and 2% for 50 bond lengths, and 1% high and 13% for 53 coordination numbers. The index did no better than predicting no change. No formation energy or thermal conductivity was compared.", "properties": {"Young's modulus": {"bar": "missed, with an error in a change of 31%, against a bar of 22% and 143% for predicting no change", "least_change_taken_as_resolved": "37%"}, "dielectric constant κ": {"bar": "missed, with an error in a change of 23%, against a bar of 15% and 40% for predicting no change", "least_change_taken_as_resolved": "27%"}, "mean bond length": {"bar": "missed, with an error in a change of 2.7% among films, against a bar of 2% and 22% for predicting no change", "least_change_taken_as_resolved": "4%"}, "mean coordination number": {"bar": "missed, with an error in a change of 13% (15% among films), against a bar of 10% and 69% for predicting no change", "least_change_taken_as_resolved": "17%"}}, "failed": {"refractive index": "an error in a change of 76%, against a bar of 3.5% and 18% for predicting no change"}}, "atoms_in_the_cell": {"C": 15, "Si": 85}, "density_g_per_cm3": 2.364, "youngs_modulus_gpa": 128.704, "mean_coordination": 3.98, "mean_bond_length_angstrom": 2.242, "formation_energy_ev_per_atom": 0.276, "pressure_gpa": -2.265, "bulk_modulus_gpa": 82.582, "shear_modulus_gpa": 51.886, "failures": [], "structure_from_the_learned_potential": {"cubic_cell_side_angstrom": 12.172, "positions_angstrom": {"C": [[12.071, 0.163, 9.372], [2.432, 1.594, 10.527], [5.48, 8.024, 6.463], [4.41, 3.769, 11.723], [11.835, 2.94, 9.149], [0.551, 3.077, 5.041], [11.358, 0.59, 6.796], [11.627, 6.217, 9.425], [3.716, 3.298, 5.665], [9.039, 1.2, 8.61], [1.877, 1.75, 7.485], [1.296, 0.081, 4.892], [1.565, 4.833, 7.447], [1.72, 4.639, 10.596], [4.031, 3.518, 8.796]], "Si": [[8.623, 9.675, 3.41], [10.316, 10.412, 11.972], [7.154, 4.093, 6.161], [5.584, 2.698, 0.37], [4.697, 8.806, 9.87], [6.121, 0.803, 3.825], [11.149, 8.307, 0.205], [10.883, 1.342, 8.424], [6.611, 4.112, 1.917], [10.867, 9.318, 8.592], [8.74, 5.431, 4.924], [4.961, 5.348, 3.178], [4.618, 6.402, 6.913], [1.832, 10.901, 6.211], [7.361, 4.681, 8.391], [9.079, 0.968, 1.684], [8.451, 2.844, 9.434], [5.038, 9.401, 7.676], [2.652, 0.883, 3.878], [9.568, 4.022, 3.247], [10.077, 12.131, 5.598], [5.885, 7.551, 11.454], [6.247, 10.907, 0.601], [1.646, 0.984, 0.017], [6.855, 1.798, 10.736], [2.969, 12.13, 1.731], [10.64, 1.76, 0.079], [2.317, 6.635, 7.113], [3.107, 9.706, 0.311], [0.588, 4.702, 9.072], [0.172, 11.388, 3.607], [10.535, 7.004, 8.053], [11.661, 2.901, 3.438], [9.389, 6.787, 12.125], [0.34, 2.678, 1.175], [1.08, 1.626, 9.212], [5.092, 8.925, 4.801], [0.345, 4.611, 6.041], [8.243, 6.845, 8.507], [7.805, 2.407, 3.048], [9.078, 10.026, 10.048], [2.347, 3.254, 4.319], [7.327, 8.229, 6.827], [5.021, 4.671, 5.408], [2.614, 5.411, 3.286], [2.595, 6.207, 11.295], [5.219, 8.821, 1.134], [1.822, 7.183, 4.887], [1.642, 6.224, 1.343], [1.765, 9.958, 2.452], [5.706, 7.541, 3.068], [12.097, 11.24, 7.794], [4.798, 5.49, 11.189], [5.225, 0.613, 1.621], [8.044, 12.171, 9.699], [2.851, 3.378, 7.35], [0.33, 8.015, 2.083], [8.546, 10.893, 1.297], [8.514, 5.626, 1.79], [10.7, 9.978, 4.593], [3.755, 0.445, 9.661], [0.663, 1.429, 6.04], [4.635, 10.871, 10.979], [6.729, 10.71, 4.592], [2.776, 9.331, 4.596], [5.096, 5.103, 8.878], [2.233, 8.409, 10.565], [3.152, 0.312, 7.34], [5.304, 2.082, 8.935], [11.74, 7.787, 4.402], [0.569, 4.674, 12.147], [2.595, 8.863, 8.196], [10.767, 6.148, 5.847], [8.209, 0.438, 7.074], [11.841, 12.111, 11.251], [10.641, 0.801, 3.415], [8.022, 7.921, 10.575], [4.459, 1.501, 5.512], [10.827, 5.444, 10.981], [10.462, 3.254, 10.459], [8.01, 7.292, 3.434], [7.019, 10.583, 6.956], [6.423, 1.892, 6.809], [12.097, 7.959, 10.179], [3.13, 3.359, 10.499]]}}, "structure_relaxed_by_dft": {"cubic_cell_side_angstrom": 12.172, "positions_angstrom": {"C": [[12.09, 0.152, 9.378], [2.43, 1.598, 10.552], [5.539, 8.067, 6.437], [4.377, 3.798, 11.777], [11.844, 2.946, 9.144], [0.501, 3.056, 5.065], [11.381, 0.55, 6.8], [11.58, 6.2, 9.442], [3.713, 3.325, 5.677], [9.049, 1.22, 8.594], [1.886, 1.764, 7.491], [1.329, 0.088, 4.885], [1.577, 4.851, 7.454], [1.707, 4.642, 10.612], [4.052, 3.509, 8.814]], "Si": [[8.611, 9.658, 3.336], [10.283, 10.411, 11.962], [7.134, 4.126, 6.157], [5.585, 2.707, 0.362], [4.706, 8.804, 9.719], [6.11, 0.772, 3.816], [11.0, 8.272, 0.259], [10.915, 1.338, 8.422], [6.565, 4.077, 1.97], [10.86, 9.303, 8.575], [8.731, 5.424, 4.922], [4.931, 5.364, 3.191], [4.633, 6.454, 6.925], [1.877, 10.91, 6.227], [7.377, 4.719, 8.382], [9.035, 0.956, 1.685], [8.472, 2.898, 9.409], [5.59, 9.396, 7.749], [2.661, 0.945, 3.889], [9.553, 4.0, 3.248], [10.119, 12.136, 5.56], [5.844, 7.579, 11.39], [6.167, 10.886, 0.586], [1.628, 0.982, 0.036], [6.903, 1.849, 10.751], [2.949, 12.163, 1.755], [10.593, 1.734, 0.062], [2.331, 6.665, 7.167], [3.032, 9.584, 0.268], [0.581, 4.717, 9.092], [0.197, 11.381, 3.592], [10.529, 6.988, 8.046], [11.646, 2.889, 3.437], [9.296, 6.729, 12.113], [0.308, 2.677, 1.161], [1.087, 1.639, 9.22], [5.092, 8.953, 4.803], [0.304, 4.571, 6.096], [8.229, 6.888, 8.442], [7.783, 2.39, 3.085], [9.067, 10.014, 10.002], [2.314, 3.308, 4.338], [7.492, 8.126, 6.546], [5.006, 4.714, 5.421], [2.574, 5.462, 3.333], [2.581, 6.216, 11.319], [5.18, 8.794, 1.112], [1.84, 7.253, 4.944], [1.626, 6.232, 1.364], [1.82, 10.014, 2.434], [5.688, 7.555, 3.063], [12.141, 11.209, 7.804], [4.785, 5.506, 11.188], [5.207, 0.624, 1.601], [8.207, 0.081, 9.831], [2.862, 3.393, 7.368], [0.302, 8.027, 2.065], [8.494, 10.898, 1.248], [8.459, 5.577, 1.789], [10.695, 9.974, 4.547], [3.749, 0.438, 9.681], [0.673, 1.418, 6.052], [4.529, 10.802, 10.97], [6.754, 10.7, 4.523], [2.789, 9.371, 4.609], [5.108, 5.119, 8.881], [1.986, 8.344, 10.636], [3.168, 0.328, 7.356], [5.316, 2.06, 8.957], [11.75, 7.784, 4.394], [0.549, 4.678, 12.16], [2.649, 8.769, 8.422], [10.767, 6.142, 5.834], [8.272, 0.478, 7.015], [11.83, 12.09, 11.26], [10.658, 0.778, 3.362], [7.987, 7.912, 10.531], [4.468, 1.519, 5.535], [10.793, 5.417, 10.999], [10.462, 3.236, 10.468], [7.998, 7.266, 3.429], [7.308, 10.55, 6.809], [6.45, 1.911, 6.812], [11.939, 7.941, 10.268], [3.124, 3.368, 10.531]]}}, "run_times": ["melt and quenches on learned NEPs in LAMMPS, and an anneal on PET-MAD-S 1.6, 6 runs (100 atoms): 2,186 to 3,331 s each on 4 vCPUs (AMD EPYC, Intel Xeon).", "r²SCAN+rVV10 relaxation in VASP, 6 runs (100 atoms): 402 to 841 s each on 16 vCPUs (AMD EPYC, Intel Xeon).", "r²SCAN response to a field in VASP, 3 runs (100 atoms): 1,750 to 3,249 s each on 16 vCPUs (AMD EPYC).", "r²SCAN+rVV10 force constants in VASP, 3 runs (100 atoms): 575 to 886 s each on 16 vCPUs (AMD EPYC).", "r²SCAN+rVV10 elastic constants in VASP, 6 runs (100 atoms): 841 to 1,616 s each on 16 vCPUs (AMD EPYC, Intel Xeon).", "HSE06 levels in VASP, 4 runs (100 atoms): 55 to 222 s each on 16 vCPUs (AMD EPYC, Intel Xeon).", "r²SCAN optical spectrum in VASP, 4 runs (100 atoms): 333 to 753 s each on 16 vCPUs (AMD EPYC, Intel Xeon).", "r²SCAN response to a field in VASP, with no result: 58 s on 16 vCPUs (Intel Xeon)."]}